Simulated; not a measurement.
{"formula": "CaI2", "space_group": "P-3m1", "property": "relaxed structure and ground state", "method": {"name": "PBE0", "program": "dft", "in_general": "The crystal is relaxed with density functional theory in a plane-wave PAW code, using PBE0, a hybrid functional with a quarter of exact exchange, with spin. DFT starts from a learned potential's guess (PET-MAD or PET-OMat) where that lies near the starting structure, and from the starting structure too where the guess goes far. A few collinear magnetic orders are tried wherever a moment survives, and the relaxation keeps the starting symmetry unless such an order lowers it. All this is at 0 K, for perfectly ordered crystals, without zero-point energy, spin–orbit coupling, a Hubbard U or long-range dispersion forces. Here r²SCAN relaxes each crystal first and searches its magnetic orders. PBE0 then relaxes it again on a coarser k-mesh, and its energy is corrected to the usual mesh by the change that r²SCAN shows between the two. In HSE06, where we tested it, that leaves an error of about 2 meV per atom in an insulator, and up to 20 in a metal. Where both functionals give a crystal no moments and a gap of over 0.15 eV, and r²SCAN shows that the coarser mesh displaces its structure, that is corrected in the same way.", "caveats": ["Spin–orbit coupling, which is left out, may narrow this gap. In our tests on 207 iodides, pooled over methods from PBE and r²SCAN to hybrids and G₀W₀, it took 0.2 eV off the gap in the median, and up to 0.5."]}, "structure": {"cell": {"a": 4.535, "c": 7.71}, "sites": [["Ca", "1a", 0, 0, 0], ["I", "2d", "1/3", "2/3", 0.2272]], "relaxed_in": "PBE0", "starting_structure": "a calculated one from the Materials Project", "before_relaxation": {"space_group": "P-3m1", "cell": {"a": 4.529, "c": 7.21}, "sites": [["Ca", "1a", 0, 0, 0], ["I", "2d", "1/3", "2/3", 0.2443]]}}, "values": {"volume_Å3_per_atom": 45.77, "density_g_per_cm3": 3.55, "formation_energy_eV_per_atom": -1.83, "band_gap_eV": 5.73, "least_direct_gap_eV": 6.1, "magnetic_order": "none"}, "measured": ["Measured at an unlisted temperature: a = 4.480 Å and c = 6.960 Å (Wyckoff, Crystal Structures, volume 1, 1963; COD 9009097). The relaxed volume is 13.5% larger. Only the cell is compared, since that entry's coordinates are uncertain."], "notes_on_the_results": {"notes": ["Relaxed CaI₂: space group P-3m1, 3 atoms in the primitive cell, 45.77 Å³ per atom, 3.55 g/cm³", "Neighbours: Ca has 6 I at 3.15 Å [CaI₆ octahedron]. I has 3 Ca at 3.15 Å.", "The strongest bonds, judged by their lengths, form layers, and the shortest contact between those is I–I at 4.95 Å.", "Formation energy: −1.830 eV per atom, from fcc Ca (space group Fm-3m) and solid I₂ (space group Cmce).", "Magnetism: no moments.", "r²SCAN had relaxed the crystal to 42.72 Å³ per atom.", "Band gap (PBE0): 5.73 eV, indirect, from a point near k = (0.09, 0.02, 0) to M. The least direct gap is 6.10 eV, at Γ. Spin–orbit coupling, which is left out, may narrow this gap. In our tests on 207 iodides, pooled over methods from PBE and r²SCAN to hybrids and G₀W₀, it took 0.2 eV off the gap in the median, and up to 0.5. On this structure r²SCAN's gap is 4.37 eV, and its least direct gap is 4.84 eV. Here k is in the reciprocal axes of the conventional cell."]}, "run_times": {"this_calculation": ["r²SCAN single point, 3 runs (3 atoms): from 1 s (36 k-points) to 5 s (100 k-points, spin-polarised) on 4 vCPUs (AMD EPYC), summing to 8 s.", "r²SCAN relaxation, 2 runs (3 atoms): 12 s (320 k-points, 3 steps) and 13 s (100 k-points, 7 steps) on 4 vCPUs (Intel Xeon).", "PBE0 relaxation, 2 runs (3 atoms, 36 k-points): 9 s (2 steps) and 46 s (8 steps) on 16 vCPUs.", "r²SCAN single point with band energies, 2 runs (3 atoms, 75 k-points): 3 s (bands at 69 k-points) and 3 s (bands at 52 k-points) on 4 vCPUs (AMD EPYC).", "PBE0 single point with band energies (3 atoms, 48 k-points, bands at 4 k-points): 10 s on 16 vCPUs (AMD EPYC).", "Together these used 20 vCPU-minutes."]}}